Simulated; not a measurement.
{"material": "amorphous B₆₂H₂₁Si₁₇ at 2.170 g/cm³", "family": "covalent amorphous films", "design": {"base": "B", "second": "H", "second_percent": 21, "third": "Si", "third_percent": 17, "fourth": null, "fourth_percent": 0, "packing": 98}, "nominal_atomic_percent": {"B": 62.0, "H": 21.0, "Si": 17.0}, "method": "One cell of this glass, which learned potentials quenched from the melt and DFT then relaxed. One cell's values scatter about the glass's. Springs hindered gas molecules from forming while it was hot, and where there is Si they also hinder any O from bonding to C or H. The density is an input. So fast a quench leaves far more dangling bonds than a real film has, and the composition may really crystallise or unmix. VASP then calculated the cells in r²SCAN+rVV10 at one k-point, without spin. A cell counts as relaxed if no force is over 0.15 eV/Å. A learned potential proposes how the ions follow a strain or a field, and directions in which it slides are pinned. That can leave one cell's modulus a fifth too high. The moduli are Voigt's averages, an upper bound. Neighbours are counted within 0.4 Å of the sum of their covalent radii but not across four-membered rings, and their means are over the atoms other than hydrogen. The mean bond length averages each kind of bond's median, and leaves out bonds to hydrogen. The formation energy is from the elements' crystals and molecules, whose runs had their own cutoff and k-meshes, with no correction. The electrons' responses are plain r²SCAN's. The spectrum is of independent electrons on a finer mesh, with the empty bands raised by HSE06's shift. The index is at 633 nm, from ε∞ in a finite field, with that spectrum's dispersion. A defect's absorption can pull a cell's index below √ε∞.", "check_against_measurements": {"summary": "Against measurements on deposited films, at their measured densities, this method's mean error, and its root-mean-square error in a change, were: Young's modulus 15% high and 31% (9 cases, and 4 with no value); index 31% high and 76% (10 cases, and 7 with no value); dielectric constant κ 4% low and 23% (13 cases, and 1 with no value). Over amorphous materials of all sorts, they were 1% high and 2% for 50 bond lengths, and 1% high and 13% for 53 coordination numbers. The index did no better than predicting no change. No formation energy or thermal conductivity was compared.", "properties": {"Young's modulus": {"bar": "missed, with an error in a change of 31%, against a bar of 22% and 143% for predicting no change", "least_change_taken_as_resolved": "37%"}, "dielectric constant κ": {"bar": "missed, with an error in a change of 23%, against a bar of 15% and 40% for predicting no change", "least_change_taken_as_resolved": "27%"}, "mean bond length": {"bar": "missed, with an error in a change of 2.7% among films, against a bar of 2% and 22% for predicting no change", "least_change_taken_as_resolved": "4%"}, "mean coordination number": {"bar": "missed, with an error in a change of 13% (15% among films), against a bar of 10% and 69% for predicting no change", "least_change_taken_as_resolved": "17%"}}, "failed": {"refractive index": "an error in a change of 76%, against a bar of 3.5% and 18% for predicting no change"}}, "atoms_in_the_cell": {"B": 72, "H": 24, "Si": 20}, "density_g_per_cm3": 2.17, "youngs_modulus_gpa": 178.036, "mean_coordination": 5.565, "mean_bond_length_angstrom": 1.894, "formation_energy_ev_per_atom": 0.166, "pressure_gpa": 0.866, "bulk_modulus_gpa": 106.493, "shear_modulus_gpa": 72.884, "hse06_gap_between_levels_at_gamma_ev": 0.827, "failures": ["It gave no response to a field. Its ε∞ was very uneven or far too large, as a level in the gap can make it, and is left out."], "structure_from_the_learned_potential": {"cubic_cell_side_angstrom": 10.144, "positions_angstrom": {"B": [[5.537, 4.622, 3.981], [5.644, 10.048, 1.783], [3.944, 6.79, 3.035], [1.159, 3.586, 4.37], [3.629, 6.069, 1.335], [1.115, 3.101, 2.616], [3.945, 4.772, 8.344], [9.772, 3.649, 1.833], [4.72, 4.665, 1.07], [3.476, 3.992, 6.726], [2.834, 1.205, 9.19], [8.55, 2.48, 1.65], [6.545, 3.776, 7.006], [5.586, 3.999, 2.369], [0.887, 2.301, 5.497], [4.087, 8.771, 9.761], [8.978, 0.76, 3.984], [3.288, 1.217, 0.728], [8.095, 2.395, 4.662], [6.746, 8.955, 1.122], [5.052, 4.667, 7.073], [5.661, 7.28, 3.314], [0.179, 8.45, 8.13], [9.443, 1.753, 5.511], [7.871, 6.102, 5.652], [3.339, 6.48, 4.871], [9.262, 6.507, 9.877], [1.187, 6.959, 7.88], [7.864, 4.895, 6.995], [0.551, 7.319, 9.433], [5.702, 1.051, 9.253], [4.244, 7.073, 10.143], [5.611, 9.708, 0.072], [6.996, 6.43, 2.549], [1.633, 1.945, 3.956], [10.103, 4.255, 3.366], [7.584, 6.639, 7.409], [3.325, 9.778, 8.523], [5.645, 4.164, 8.587], [4.121, 4.955, 2.691], [5.125, 9.618, 8.491], [0.511, 0.797, 4.682], [4.426, 3.798, 9.78], [0.256, 5.61, 8.703], [5.046, 1.139, 0.791], [8.402, 3.622, 3.151], [9.528, 3.534, 4.931], [4.892, 6.196, 4.349], [9.482, 4.488, 7.569], [6.659, 5.985, 4.29], [8.477, 5.458, 8.64], [5.898, 8.831, 7.102], [7.828, 7.089, 9.138], [6.726, 2.295, 5.82], [6.546, 5.126, 1.385], [8.565, 7.665, 6.195], [8.444, 8.232, 7.831], [0.546, 0.932, 2.887], [4.029, 9.805, 1.056], [9.166, 8.221, 9.424], [9.217, 4.865, 5.925], [7.541, 9.132, 6.625], [2.666, 9.87, 10.138], [9.065, 0.895, 2.13], [7.076, 4.715, 3.04], [9.65, 6.494, 5.452], [0.074, 2.016, 1.498], [4.307, 1.048, 8.227], [4.293, 2.095, 9.701], [0.57, 5.695, 6.699], [0.312, 7.674, 6.488], [7.834, 1.84, 3.044]], "H": [[3.228, 4.105, 9.192], [2.04, 3.451, 1.978], [0.929, 4.827, 9.3], [1.308, 7.415, 0.192], [5.175, 6.623, 9.402], [2.776, 1.78, 1.61], [9.855, 4.42, 0.949], [1.167, 0.008, 2.46], [0.578, 1.76, 0.457], [9.201, 6.136, 0.851], [4.356, 1.508, 7.142], [2.681, 9.321, 7.64], [3.048, 3.034, 7.266], [2.448, 5.88, 1.217], [9.484, 8.354, 1.76], [1.876, 1.784, 8.769], [2.779, 1.656, 3.867], [7.832, 2.621, 0.697], [0.589, 9.564, 8.09], [5.241, 5.757, 6.606], [3.187, 4.384, 3.13], [1.463, 2.29, 6.533], [6.398, 6.909, 7.417], [1.624, 9.441, 0.342]], "Si": [[0.157, 6.217, 3.565], [8.207, 9.148, 4.56], [5.212, 1.187, 4.816], [9.484, 2.452, 8.027], [6.336, 7.071, 0.478], [5.021, 3.448, 5.46], [8.641, 7.532, 2.825], [1.317, 9.158, 5.281], [2.025, 7.496, 3.759], [2.183, 4.933, 5.579], [5.857, 1.927, 2.639], [8.002, 0.933, 6.67], [3.918, 8.871, 2.875], [4.387, 7.633, 6.304], [7.212, 4.46, 9.793], [8.626, 9.433, 0.89], [3.228, 6.741, 8.223], [3.672, 9.597, 5.159], [7.052, 2.294, 8.387], [6.272, 9.159, 3.404]]}}, "structure_relaxed_by_dft": {"cubic_cell_side_angstrom": 10.144, "positions_angstrom": {"B": [[5.494, 4.692, 3.97], [5.838, 10.123, 1.796], [3.964, 6.742, 3.126], [1.151, 3.605, 4.352], [3.569, 6.086, 1.391], [1.09, 3.096, 2.585], [3.778, 4.662, 8.254], [9.755, 3.677, 1.82], [4.542, 4.689, 1.018], [3.505, 3.877, 6.663], [2.845, 1.122, 9.214], [8.511, 2.509, 1.609], [6.542, 3.778, 6.973], [5.539, 4.105, 2.328], [0.907, 2.296, 5.457], [4.145, 8.739, 9.837], [8.978, 0.779, 3.943], [3.305, 1.169, 0.763], [8.09, 2.425, 4.643], [6.853, 8.973, 1.114], [5.054, 4.647, 7.093], [5.617, 7.361, 3.373], [0.244, 8.416, 8.144], [9.447, 1.776, 5.427], [7.885, 6.083, 5.666], [3.283, 6.436, 4.893], [9.228, 6.505, 9.866], [1.215, 6.928, 7.888], [7.864, 4.883, 7.009], [0.554, 7.23, 9.445], [5.713, 1.045, 9.25], [4.32, 7.017, 10.103], [5.629, 9.73, 0.13], [6.905, 6.555, 2.514], [1.633, 1.958, 3.918], [10.081, 4.267, 3.361], [7.605, 6.653, 7.373], [3.359, 9.696, 8.577], [5.51, 4.261, 8.669], [4.023, 4.983, 2.673], [5.167, 9.565, 8.54], [0.529, 0.803, 4.628], [4.28, 3.777, 9.743], [0.258, 5.593, 8.706], [5.067, 1.152, 0.814], [8.372, 3.651, 3.099], [9.547, 3.527, 4.929], [4.949, 6.349, 4.548], [9.467, 4.439, 7.589], [6.661, 6.011, 4.328], [8.463, 5.444, 8.636], [5.948, 8.804, 7.146], [7.842, 7.104, 9.082], [6.712, 2.287, 5.915], [6.542, 5.194, 1.393], [8.59, 7.649, 6.172], [8.542, 8.253, 7.784], [0.548, 0.978, 2.84], [4.089, 9.777, 1.116], [9.18, 8.232, 9.398], [9.25, 4.84, 5.953], [7.571, 9.151, 6.629], [2.71, 9.804, 0.037], [9.07, 0.934, 2.088], [7.046, 4.787, 3.018], [9.676, 6.484, 5.451], [0.052, 2.053, 1.458], [4.315, 0.975, 8.246], [4.277, 2.061, 9.698], [0.562, 5.629, 6.727], [0.298, 7.713, 6.503], [7.798, 1.89, 3.024]], "H": [[3.092, 3.989, 9.205], [2.014, 3.472, 1.947], [0.941, 4.806, 9.298], [1.317, 7.35, 0.195], [5.057, 6.457, 9.274], [2.749, 1.75, 1.61], [9.845, 4.474, 0.955], [1.171, 0.05, 2.412], [0.563, 1.794, 0.416], [9.091, 6.174, 0.853], [4.373, 1.383, 7.141], [2.744, 9.203, 7.698], [3.214, 2.832, 7.151], [2.377, 6.116, 1.288], [9.556, 8.376, 1.785], [1.884, 1.675, 8.774], [2.788, 1.696, 3.818], [7.8, 2.624, 0.631], [0.709, 9.513, 8.145], [5.261, 5.742, 6.648], [3.12, 4.418, 3.179], [1.488, 2.252, 6.497], [6.434, 6.977, 7.374], [1.688, 9.348, 0.421]], "Si": [[0.136, 6.23, 3.534], [8.213, 9.147, 4.517], [5.227, 1.148, 4.789], [9.622, 2.36, 8.029], [6.335, 7.177, 0.38], [5.037, 3.483, 5.45], [8.615, 7.553, 2.808], [1.298, 9.171, 5.312], [2.024, 7.507, 3.738], [2.162, 4.881, 5.62], [5.814, 2.032, 2.641], [8.155, 0.897, 6.688], [3.854, 8.837, 2.885], [4.419, 7.653, 6.325], [7.099, 4.599, 9.745], [8.736, 9.444, 0.901], [3.228, 6.617, 8.211], [3.626, 9.607, 5.158], [7.057, 2.228, 8.253], [6.139, 9.3, 3.617]]}}, "run_times": ["melt and quenches on learned NEPs in LAMMPS, and an anneal on PET-MAD-S 1.6, 6 runs (116 to 118 atoms): 3,557 to 6,649 s each on 4 vCPUs (AMD EPYC, Intel Xeon).", "r²SCAN+rVV10 relaxation in VASP, 6 runs (116 to 118 atoms): 428 to 698 s each on 16 vCPUs (AMD EPYC, Intel Xeon).", "r²SCAN response to a field in VASP, with no result: 50 s on 16 vCPUs (AMD EPYC).", "r²SCAN+rVV10 elastic constants in VASP, 6 runs (116 to 118 atoms): 459 to 845 s each on 16 vCPUs (AMD EPYC, Intel Xeon).", "HSE06 levels in VASP, 4 runs (116 to 118 atoms): 38 to 64 s each on 16 vCPUs (AMD EPYC, Intel Xeon).", "r²SCAN optical spectrum in VASP, 4 runs (116 to 118 atoms): 186 to 243 s each on 16 vCPUs (AMD EPYC, Intel Xeon).", "r²SCAN response to a field in VASP, 3 runs (116 to 118 atoms): 591 to 994 s each on 16 vCPUs (AMD EPYC, Intel Xeon).", "r²SCAN+rVV10 force constants in VASP, 3 runs (116 to 118 atoms): 463 to 515 s each on 16 vCPUs (AMD EPYC)."]}